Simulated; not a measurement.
{"formula": "TiAu6In2", "space_group": "C2/m", "property": "optical response and colour of a metal", "method": {"name": "r²SCAN", "program": "dft", "known_error": "In our tests on 21 metals, its reflectance near 633 nm missed the measured one by 4 percentage points in the median, but by 19 to 28 in copper, TiN and AuAl₂, and in an earlier test by 38 in VN."}, "notes": ["The spectrum is that of independent particles, without local fields or spin–orbit coupling. The free electrons' damping isn't calculated, but taken as 0.1 eV. The transitions between bands are smeared by 0.1 eV, and their lifetimes, which would smooth peaks and dips, are left out.", "A reflectance is a flat surface's at normal incidence, and the colour is that of its mirror reflection in daylight. They and ε are means over polarisations. The film is free-standing and has that mean ε, and the sunlight is AM1.5G. The sphere is far smaller than the wavelength, and a value for a range is a mean over photon energy.", "r²SCAN puts the filled d bands of Au too high, so any transitions from them begin too low, in a true metal by some tenths of an eV.", "The lowest plasmon is taken as the first energy at which ε₁ rises through zero with an ε₂ under 2, or under 5 if that zero is sharp. The strongest peak of energy loss can lie far higher. Over 8 eV ε₁ often grazes zero, so the plasmon can be many eV wide, and another zero could have counted. Its energy hasn't been tested against measurement."], "caution": "The crystal's structure or ground state is in some doubt; see the notes after the results.", "structure": {"cell": {"a": 4.982, "b": 15.602, "c": 4.928, "beta": 119.87}, "sites": [["Ti", "2a", 0, 0, 0], ["Au", "4i", 0.3326, 0, 0.6663], ["Au", "8j", 0.1747, 0.3386, 0.8369], ["In", "4h", 0, 0.1637, 0.5]], "relaxed_in": "r²SCAN", "starting_structure": "a calculated one from the Alexandria database"}, "values": {"unscreened_plasma_energy_of_free_electrons_eV": 4.36, "least_unscreened_plasma_energy_over_polarisations_eV": 3.91, "polarisation_of_plasmon_and_onset": "in the direction in which the crystal conducts best", "lowest_plasmon_eV": 10.71, "interband_onset_eV": null, "reflectance_percent": {"450 nm": 59, "550 nm": 65, "633 nm": 66, "650 nm": 66}, "permittivity_at_633_nm": {"ε1": -9.2, "ε2": 31}, "interband_ε2": {"0.5 eV": 74, "0.75 eV": 55, "1 eV": 41, "1.25 eV": 33, "1.5 eV": 34, "2 eV": 29, "3 eV": 15, "5 eV": 5.5}, "plasmonic_quality_−ε1/ε2_at_633_nm": 0.3, "colour_CIELAB": {"L*": 84, "a*": -1, "b*": 5, "C*": 5}, "sunlight_absorbed_by_an_opaque_piece_percent": 36, "daylight_through_a_10_nm_film_percent": 17, "width_of_hyperbolic_range_eV": 0.0, "absorption_of_a_small_sphere_in_water_um2_per_um3": {"400 to 700 nm": 13, "700 to 1350 nm": 3.8}, "mean_interband_ε2_from_800_to_2500_nm": 45}, "ground_state": {"method": "r²SCAN", "program": "dft", "energy_above_hull_meV_per_atom": 74, "magnetic_order": "none"}, "notes_on_the_results": {"notes": ["The free electrons' plasma energy is 4.36 eV (4.8 at 25° from a, 4.3 at 55° from c and 3.9 along b). The plasmon is given for light polarised in the direction in which the crystal conducts best. That polarisation's ε₁ first rises through zero at 1.22 eV, but with an ε₂ of 34 that is too damped to count as a plasmon. The lowest zero that is sharp, or has little loss, is the plasmon at 10.71 eV.", "For light polarised in the direction in which the crystal conducts best, the ε₂ of the transitions between bands is already over 1 at 0.3 eV, the lowest energy that is looked at, so no onset is given. A clear window, in which it stays under 1 just above the plasmon, is looked for only where the plasmon lies under 5 eV.", "The absorption of a small sphere of it in water has no strong, clear peak between 0.5 and 5 eV, but rises to 96 μm² per μm³ by 5 eV. The sphere's plasmon needs ε₁ near −3.5 and a small ε₂.", "From 0.96 eV to 1.46 eV, ε₁ is negative for one polarisation and positive for another, and that is the widest of several such stretches. But to count as hyperbolic it has to be larger in size than ε₂ in both, and no such range is 0.05 eV wide. Within that stretch it comes nearest at 1.22 eV, where ε is −6.7 + 39i nearly perpendicular to the bc plane and 5.4 + 32i at 7° from c.", "The remaining notes are on the crystal's structure and ground state.", "In the search of magnetic orders, one start in a larger cell ended lower, in a structure of lower symmetry."]}, "run_times": {"this_property": ["r²SCAN single point with independent-particle optics (9 atoms, 375 k-points, 131 bands, k·p interpolation between the k-points): 3.3 min on 4 vCPUs (Intel Xeon)."]}}